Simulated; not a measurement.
{"formula": "RbLiPaS3", "space_group": "Cmcm", "property": "band gap", "method": {"name": "HSE06, without phonons or spin–orbit coupling", "program": "dft", "known_error": "We have no test on such magnets, and in our tests on four magnetic dioxides of actinides HSE06 missed the measured gap by 0.3 eV on average."}, "notes": ["Whether the gap is direct is judged in the zone of the magnetic cell, which is twice as large as the crystal's primitive cell and folds its bands.", "Spin–orbit coupling, which is left out, splits a partly filled f shell, and may change this gap markedly.", "The remaining notes are on the crystal's structure and ground state.", "Few compounds of Pa have been made, so a missing competing phase is likelier than usual.", "A partly filled 5f shell has several states in r²SCAN, and a calculation can end in one that is up to 0.1 eV per atom above the lowest, with another gap and another ranking of the magnetic orders.", "r²SCAN puts the filled 5f levels of protactinium too high and the empty ones too low, so the real gap may be much wider than r²SCAN's.", "r²SCAN+rVV10 can choose the wrong magnetic order, or give one to a crystal that really has none."], "caution": "The crystal's structure or ground state is in some doubt; see the notes after the results.", "structure": {"cell": {"a": 4.128, "b": 14.064, "c": 10.629}, "sites": [["Rb", "4c", 0, 0.2607, 0.25], ["Li", "4c", 0, 0.5392, 0.25], ["Pa", "4a", 0, 0, 0], ["S", "4c", 0, 0.9486, 0.25], ["S", "8f", 0, 0.3778, 0.5534]], "relaxed_in": "r²SCAN+rVV10", "starting_structure": "a calculated one from the Open Quantum Materials Database"}, "values": {"band_gap_eV": 2.34, "gap_type": "indirect, but nearly direct", "least_direct_gap_eV": 2.36, "band_gap_with_spin_orbit_eV": null}, "ground_state": {"method": "r²SCAN+rVV10", "program": "dft", "energy_above_hull_meV_per_atom": 0, "band_gap_eV": 0.81, "band_gap_with_spin_orbit_eV": 0.67, "magnetic_order": "antiferromagnetic"}, "notes_on_the_results": {"notes": ["HSE06 with spin–orbit coupling isn't set up here for magnets. The change that the coupling makes in r²SCAN+rVV10 would leave a gap of 2.19 eV, but what it does to this partly filled shell there needn't hold in HSE06.", "The remaining notes are on the crystal's structure and ground state.", "The ground state's moments on protactinium are the spins alone, without the orbital moments that spin–orbit coupling brings. The real moments on protactinium, and their order, may be quite different, or they may vanish."]}, "run_times": {"this_property": ["HSE06 single point with band energies, 2 runs (24 atoms, 12 k-points, bands at 8 k-points, spin-polarised): 5.9 to 9.6 min each on 32 vCPUs.", "PBEsol+U single point, 2 runs (24 atoms, 4 k-points, spin-polarised): 31 to 54 s each on 4 vCPUs (Intel Xeon).", "PBEsol+U single point (24 atoms, 4 k-points, spin-polarised): 79 s on 16 vCPUs (Intel Xeon).", "PBEsol+U search for the lowest filling of the orbitals (24 atoms, 4 k-points, spin-polarised, light settings): 9.2 min on 4 vCPUs (Intel Xeon).", "Together these used 9.3 vCPU-hours."]}}